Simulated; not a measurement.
{"formula": "Ca2SiS4", "space_group": "Pnma", "property": "surface energy and band edges", "of": {"face": "(0 1 0)", "termination": "half a plane of Ca, with S at 0.36 Å beneath it as cut"}, "method": {"name": "r²SCAN on a slab", "program": "dft"}, "notes": ["The cut leaves half of one plane on each side, and a face that ends in a whole plane can have very different values.", "The cut breaks 11.8 Ca–S (2.77 to 2.88 Å) bonds per nm², for the two new faces together.", "The slab is bare and stoichiometric. A learned potential (PET-OMat) chose its cut and starting positions, from which r²SCAN relaxed it.", "The remaining notes are on the crystal's structure and ground state.", "The gap in r²SCAN is typically 20 to 30% too narrow, by our tests."], "caution": "Some of these results are doubtful; see the notes after them.", "structure": {"cell": {"a": 13.585, "b": 8.19, "c": 6.218}, "sites": [["Ca", "4a", 0, 0, 0], ["Ca", "4c", 0.227, 0.25, 0.4828], ["Si", "4c", 0.4067, 0.25, 0.9055], ["S", "4c", 0.0532, 0.25, 0.7223], ["S", "4c", 0.4074, 0.25, 0.2455], ["S", "8d", 0.167, 0.5438, 0.2688]], "relaxed_in": "r²SCAN", "starting_structure": "a calculated one from the Materials Project", "slab": {"atoms": 56, "thickness_A": 16.4, "surface_cell": {"a": 6.22, "b": 13.59, "gamma": 90.0}}}, "values": {"surface_energy_J_per_m2": null, "ionisation_energy_eV": null, "electron_affinity_eV": null}, "ground_state": {"method": "r²SCAN", "program": "dft", "energy_above_hull_meV_per_atom": 0, "magnetic_order": "none"}, "notes_on_the_results": {"notes": ["More than 3.5 Å below the face, neighbouring atoms move 0.5 Å against each other as the slab relaxes, so it may no longer be a piece of this crystal. So its figures are unreliable, and none is given as a value.", "The remaining notes are on the crystal's structure and ground state.", "Learned potentials relaxed some other structures of this formula and put them higher, and DFT didn't calculate them, so one may still be lower."], "on_the_method": {"known_error": "None applies, since it gives no value."}}, "run_times": {"this_property": ["The learned potential PET-OMat, first guess at the structure, which DFT may not use (28 atoms): 8 s on 4 vCPUs (AMD EPYC).", "The learned potential PET-OMat, screening and relaxations of candidate slabs, 3 runs (at most 128 atoms): from 46 s (1 face) to 12 min (13 faces) on 16 vCPUs, summing to 15 min.", "r²SCAN relaxation in a fixed cell, 6 runs (cell with vacuum): from 16 s (28 atoms, 6 k-points, 4 steps) to 6.0 min (168 atoms, 4 k-points, 9 steps) on 16 vCPUs (Intel Xeon), summing to 14 min.", "r²SCAN single point, 3 runs (28 atoms): from 14 s (24 k-points) to 35 s (4 k-points, cell with vacuum) on 4 vCPUs, summing to 71 s.", "r²SCAN single point, 8 runs (cell with vacuum): from 23 s (112 atoms, 1 k-point) to 2.3 min (168 atoms, 4 k-points) on 16 vCPUs, summing to 9.7 min.", "r²SCAN single point, 3 runs: from 40 s (28 atoms, 24 k-points) to 61 s (28 atoms, 32 k-points) on 4 vCPUs (Intel Xeon), summing to 2.4 min.", "r²SCAN single point (112 atoms, 4 k-points, cell with vacuum): 1.9 min on 16 vCPUs (AMD EPYC).", "r²SCAN single point with band energies, 3 runs (cell with vacuum): from 65 s (56 atoms, 12 k-points, bands at 16 k-points) to 11 min (168 atoms, 4 k-points, bands at 12 k-points) on 16 vCPUs, summing to 18 min.", "r²SCAN single point with band energies, 2 runs (28 atoms, bands at 1 k-point): 9 s (8 k-points) and 12 s (18 k-points) on 4 vCPUs (AMD EPYC).", "HSE06 single point with band energies (28 atoms, 8 k-points, bands at 1 k-point): 17 s on 16 vCPUs (AMD EPYC).", "HSE06 single point, 3 runs (cell with vacuum): from 43 s (28 atoms, 4 k-points) to 1.9 min (112 atoms, 1 k-point) on 16 vCPUs, summing to 3.6 min.", "r²SCAN relaxation in a fixed cell (112 atoms, 4 k-points, cell with vacuum, 5 steps): 6 s on one H100 GPU.", "Together these used 17 vCPU-hours and 6 s of an H100.", "These runs were for 4 cuts of its faces together."]}}